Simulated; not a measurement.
{"formula": "Y2O2Te", "space_group": "I4/mmm", "property": "point defect", "of": {"defect": "Zr on Y's site"}, "method": {"name": "HSE06 supercell at one k-point, with the atoms held where r²SCAN left them after a search in PBEsol, and corrected for its size", "program": "VASP 6.6.1, with our DFT code for the band gap and the permittivities, and pydefect 0.10.1 for the correction"}, "notes": ["Charges from +1 to −1 were calculated, in a supercell of 60 atoms whose images lie 11.1 Å apart. There, at one mean-value k-point, away from Γ, VASP relaxed nine defect structures with PBEsol, and then, with r²SCAN, the best at each charge that the defect held. A relaxation stops, often at its first step in the second functional, once it is predicted to gain under 4 meV more in the first or 8 meV in the second, and that gain is counted. One that runs out of steps may have up to 50 meV left. The size correction (after Kumagai and Oba) uses a static permittivity of 14 to 28 by axis.", "Only the nearest neighbours are listed, so longer bonds may be left out.", "The remaining notes are on the crystal's structure and ground state.", "The gap in r²SCAN is typically 20 to 30% too narrow, by our tests."], "caution": "Some of these results are doubtful; see the notes after them.", "values": {"host_band_gap_eV": 1.65, "stable_charges": [1, 0], "further_charges_may_be_stable": true, "transition_levels": [{"charges": "+1/0", "above_valence_band_eV": 1.58, "below_conduction_band_eV": 0.07}]}, "structure": {"cell": {"a": 3.924, "c": 12.464}, "sites": [["Y", "4e", 0, 0, 0.3367], ["O", "4d", 0, 0.5, 0.25], ["Te", "2a", 0, 0, 0]], "relaxed_in": "r²SCAN", "starting_structure": "a calculated one from the Materials Project"}, "ground_state": {"method": "r²SCAN", "program": "our DFT code", "energy_above_hull_meV_per_atom": 0, "magnetic_order": "none"}, "notes_on_the_results": {"notes": ["VASP then ran HSE06 on four of the defect's structures and on the perfect cell, with the atoms held. Those are the states that were stable in r²SCAN or might become so, with any other spin that lay lowest in PBEsol but that neither of the two could hold, and the hybrid hasn't tested any other charge. The valence-band top is the perfect cell's highest level, moved by r²SCAN's step from its k-point to the true top, and the gap of 1.7 eV is HSE06's by our DFT code. These values leave out spin–orbit coupling, which narrows the ground state's gap by 0.02 eV.", "As the Fermi level rises through the gap, the defect's charge goes from +1 to 0. (+1/0) lies 1.58 eV above the valence-band top and 0.07 eV below the conduction-band bottom. No negative state was found to be stable in the gap (but no starting structure put a second electron into the first one's distortion).", "Counting from the valence-band top, the study from r²SCAN's energies, in the same gap, has (+1/0) at 1.37 eV. That study's energy at a charge of 0 isn't plain r²SCAN's, whose self-interaction tends to spread a carrier. The trapped electron's energy is taken from its orbital, as calculated in the same structure without that carrier.", "At a charge of +1, it has 4 O at 2.08 Å, where Y had 4 O at 2.24 Å. At a charge of 0, with one unpaired electron and 51% of the atoms' spin on one Zr, it has 4 O at 2.12 Å, where Y had 4 O at 2.24 Å.", "Where Zr has a partly filled d or f shell, its levels are less sure, since its structures and spins come from semilocal functionals, and a hybrid too can misplace such a shell. At a charge of −1 the extra electrons spread widely from each of the search's usual starting structures that settled in PBEsol, whose conduction band lies too low. So three distorted starting structures were relaxed again at a k-point where that band lies 0.23 eV higher. None gave a settled structure with those electrons localised in the gap. A DX centre isn't ruled out."], "on_the_method": {"known_error": "Twenty donors' levels were 0.13 eV from measured ones on average, but the eight deeper than 0.1 eV were 0.3 off and the worst 1.2."}}, "run_times": {"this_property": ["Our DFT code, r²SCAN single point (5 atoms, 100 k-points): 4 s on 4 vCPUs (AMD EPYC).", "Our DFT code, HSE06 single point with band energies (5 atoms, 147 k-points, bands at 4 k-points): 6.1 min on 16 vCPUs (AMD EPYC).", "Our DFT code, r²SCAN single point with band energies (5 atoms, 243 k-points, bands at 4 k-points): 5 s on 4 vCPUs (AMD EPYC).", "Our DFT code, r²SCAN DFPT Γ-point phonons, permittivity and Born charges with their ground state (5 atoms, 147 k-points, further k-points of its own for the field's response): 34 s on 4 vCPUs (AMD EPYC).", "pydefect, finite-size charge corrections, 13 runs: 2 to 7 s each on 4 vCPUs, summing to 37 s.", "Its runs, timed or not, include those on the perfect crystal, and the semilocal search for the defect's structures."]}}